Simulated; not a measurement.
{"series": "Core levels after adsorption of CO on the bare nonpolar faces of hexagonal semiconductors", "what_changes": "the compound", "about": "These values are gathered from the members' own records, and the series may have further members that aren't given here. A pair of members is compared in the methods that have both. The methods disagree on it if two put it in opposite orders, each by more than any stated margin, and it's otherwise too close to tell if one is within that margin. Signs are counted likewise. A percentage is null where the mean size is within the margin. Agreement between methods doesn't show that they're right.", "quantities": [{"quantity": "C 1s binding energy from the clean face's vacuum level, in eV", "methods_and_checks": ["Plane-wave PAW DFT in VASP 6.6.1, as the difference of total energies with and without a core hole, corrected on a surface for the hole's periodic images. Each functional takes the same structure, which r²SCAN+rVV10 in our DFT code relaxed, mostly from a learned potential's proposal. Each element's binding energies are tied to one measured line, so the functionals' agreement on their size shows little, and it's their changes between members that test them. The runs have a frozen core, and on our test molecules r²SCAN's 2p shifts of Al, Si, P and S were on average 6 to 7% larger than all-electron PySCF's, by up to 0.6 eV, and some metals' were off by as large a share or more. A small shift whose initial- and final-state parts nearly cancel can be off by a larger one. A member with unlike atoms of an element gives the sort that its note names. Unless the quantity names an element, that atom can be of another element from one member to the next, as the one that binds comes first. Outside metals each face has its own zero, its vacuum level, so a change of binding energy between faces includes that of their potentials, and spectra wouldn't show it as it stands. Members can differ in their site and coverage, and their own records have the known errors."], "members": [{"member": "bare AlN(10-10)", "note": "1s of C in CO, bonded to O, and to Al of the surface; its own record has a doubt; its sort is unchecked against measurements. Its energy was slow to settle, probably as electrons drifted into a level that the hole pulls down, so every functional's value may include some or all of that transfer. Its values, but for PBEsol's, are from a second start, which stops sooner, with less transfer of electrons, and where a transfer is real the first may be the better.", "HSE06": 293.37, "PBEsol": 292.75}, {"member": "bare GaN(10-10)", "note": "1s of C in CO, bonded to O, and to N and Ga of the surface; its sort is unchecked against measurements", "r²SCAN": 291.51, "HSE06": 291.57, "PBEsol": 291.57}]}, {"quantity": "shift from free CO's C bonded to O, in eV", "methods_and_checks": ["Plane-wave PAW DFT in VASP 6.6.1, as the difference of total energies with and without a core hole, corrected on a surface for the hole's periodic images. Each functional takes the same structure, which r²SCAN+rVV10 in our DFT code relaxed, mostly from a learned potential's proposal. Each element's binding energies are tied to one measured line, so the functionals' agreement on their size shows little, and it's their changes between members that test them. The runs have a frozen core, and on our test molecules r²SCAN's 2p shifts of Al, Si, P and S were on average 6 to 7% larger than all-electron PySCF's, by up to 0.6 eV, and some metals' were off by as large a share or more. A small shift whose initial- and final-state parts nearly cancel can be off by a larger one. A member with unlike atoms of an element gives the sort that its note names. Unless the quantity names an element, that atom can be of another element from one member to the next, as the one that binds comes first. Outside metals each face has its own zero, its vacuum level, so a change of binding energy between faces includes that of their potentials, and spectra wouldn't show it as it stands. Members can differ in their site and coverage, and their own records have the known errors."], "members": [{"member": "bare AlN(10-10)", "note": "1s of C in CO, bonded to O, and to Al of the surface; counted from free CO's C bonded to O; its own record has a doubt; its sort is unchecked against measurements. Its energy was slow to settle, probably as electrons drifted into a level that the hole pulls down, so every functional's value may include some or all of that transfer. Its values, but for PBEsol's, are from a second start, which stops sooner, with less transfer of electrons, and where a transfer is real the first may be the better.", "HSE06": -3.14, "PBEsol": -3.64}, {"member": "bare GaN(10-10)", "note": "1s of C in CO, bonded to O, and to N and Ga of the surface; counted from free CO's C bonded to O; its sort is unchecked against measurements", "r²SCAN": -4.83, "HSE06": -4.95, "PBEsol": -4.82}]}, {"quantity": "O 1s binding energy from the clean face's vacuum level, in eV", "methods_and_checks": ["Plane-wave PAW DFT in VASP 6.6.1, as the difference of total energies with and without a core hole, corrected on a surface for the hole's periodic images. Each functional takes the same structure, which r²SCAN+rVV10 in our DFT code relaxed, mostly from a learned potential's proposal. Each element's binding energies are tied to one measured line, so the functionals' agreement on their size shows little, and it's their changes between members that test them. The runs have a frozen core, and on our test molecules r²SCAN's 2p shifts of Al, Si, P and S were on average 6 to 7% larger than all-electron PySCF's, by up to 0.6 eV, and some metals' were off by as large a share or more. A small shift whose initial- and final-state parts nearly cancel can be off by a larger one. A member with unlike atoms of an element gives the sort that its note names. Unless the quantity names an element, that atom can be of another element from one member to the next, as the one that binds comes first. Outside metals each face has its own zero, its vacuum level, so a change of binding energy between faces includes that of their potentials, and spectra wouldn't show it as it stands. Members can differ in their site and coverage, and their own records have the known errors."], "members": [{"member": "bare AlN(10-10)", "note": "1s of O in CO, bonded to C; its own record has a doubt; its sort is unchecked against measurements. Its energy was slow to settle, probably as electrons drifted into a level that the hole pulls down, so every functional's value may include some or all of that transfer. Its values, but for PBEsol's, are from a second start, which stops sooner, with less transfer of electrons, and where a transfer is real the first may be the better.", "HSE06": 539.52, "PBEsol": 539.21}, {"member": "bare GaN(10-10)", "note": "1s of O in CO, bonded to C; its sort is unchecked against measurements", "r²SCAN": 535.91, "HSE06": 535.75, "PBEsol": 536.09}]}, {"quantity": "shift from free CO's O bonded to C, in eV", "methods_and_checks": ["Plane-wave PAW DFT in VASP 6.6.1, as the difference of total energies with and without a core hole, corrected on a surface for the hole's periodic images. Each functional takes the same structure, which r²SCAN+rVV10 in our DFT code relaxed, mostly from a learned potential's proposal. Each element's binding energies are tied to one measured line, so the functionals' agreement on their size shows little, and it's their changes between members that test them. The runs have a frozen core, and on our test molecules r²SCAN's 2p shifts of Al, Si, P and S were on average 6 to 7% larger than all-electron PySCF's, by up to 0.6 eV, and some metals' were off by as large a share or more. A small shift whose initial- and final-state parts nearly cancel can be off by a larger one. A member with unlike atoms of an element gives the sort that its note names. Unless the quantity names an element, that atom can be of another element from one member to the next, as the one that binds comes first. Outside metals each face has its own zero, its vacuum level, so a change of binding energy between faces includes that of their potentials, and spectra wouldn't show it as it stands. Members can differ in their site and coverage, and their own records have the known errors."], "members": [{"member": "bare AlN(10-10)", "note": "1s of O in CO, bonded to C; counted from free CO's O bonded to C; its own record has a doubt; its sort is unchecked against measurements. Its energy was slow to settle, probably as electrons drifted into a level that the hole pulls down, so every functional's value may include some or all of that transfer. Its values, but for PBEsol's, are from a second start, which stops sooner, with less transfer of electrons, and where a transfer is real the first may be the better.", "HSE06": -3.08, "PBEsol": -3.53}, {"member": "bare GaN(10-10)", "note": "1s of O in CO, bonded to C; counted from free CO's O bonded to C; its sort is unchecked against measurements", "r²SCAN": -6.74, "HSE06": -6.85, "PBEsol": -6.65}]}, {"quantity": "shift from the substrate's own line, of a surface atom that the species has changed, in eV", "methods_and_checks": ["Plane-wave PAW DFT in VASP 6.6.1, as the difference of total energies with and without a core hole, corrected on a surface for the hole's periodic images. Each functional takes the same structure, which r²SCAN+rVV10 in our DFT code relaxed, mostly from a learned potential's proposal. Each element's binding energies are tied to one measured line, so the functionals' agreement on their size shows little, and it's their changes between members that test them. The runs have a frozen core, and on our test molecules r²SCAN's 2p shifts of Al, Si, P and S were on average 6 to 7% larger than all-electron PySCF's, by up to 0.6 eV, and some metals' were off by as large a share or more. A small shift whose initial- and final-state parts nearly cancel can be off by a larger one. A member with unlike atoms of an element gives the sort that its note names. Unless the quantity names an element, that atom can be of another element from one member to the next, as the one that binds comes first. Outside metals each face has its own zero, its vacuum level, so a change of binding energy between faces includes that of their potentials, and spectra wouldn't show it as it stands. Members can differ in their site and coverage, and their own records have the known errors."], "members": [{"member": "bare AlN(10-10)", "note": "2p3/2 of surface Al bonded to 3 N, and to C of the species; its sort is unchecked against measurements", "r²SCAN": 0.58, "HSE06": 0.65, "PBEsol": 0.54}, {"member": "bare GaN(10-10)", "note": "2p3/2 of surface Ga bonded to 3 N, and to C of the species; its sort is unchecked against measurements", "r²SCAN": 0.36, "HSE06": 0.44, "PBEsol": 0.35}], "agreement": {"margin": 0.1, "all methods": {"on_each_member's_sign": {"agree": 2, "disagree": 0}, "on_each_pair's_order": {"agree": 1, "disagree": 0}}, "HSE06 against r²SCAN": {"on_each_member's_sign": {"agree": 2, "disagree": 0}, "on_each_pair's_order": {"agree": 1, "disagree": 0}, "mean_difference": 0.075, "mean_absolute_difference_as_percent_of_the_mean_size": 16.0, "mean_absolute_difference_in_changes_between_members_as_percent_of_their_mean_size": 4.5}, "PBEsol against r²SCAN": {"on_each_member's_sign": {"agree": 2, "disagree": 0}, "on_each_pair's_order": {"agree": 1, "disagree": 0}, "mean_difference": -0.025, "mean_absolute_difference_as_percent_of_the_mean_size": 5.3, "mean_absolute_difference_in_changes_between_members_as_percent_of_their_mean_size": 13.6}}}]}